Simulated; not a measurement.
{"layers_of": "O", "formula": "O", "series": "Only the coverage changes.", "face": "C54-TiSi₂(131)", "about": "Part of a network of reactions for the thermal atomic layer deposition of TiSi2 on itself. The slab was cut from the crystal at rev-vdW-DF2's lattice (a = 4.805, b = 8.267, c = 8.541 Å), and is 7.5 Å thick, with its lowest 50% of atoms held and Si and Ti outermost. In rev-vdW-DF2 its surface energy is 10% above that of the lowest face that was tried, (111), at chemical potentials midway between those of the film's equilibria with its two neighbouring solids. In rev-vdW-DF2's tests of this slab with Cl, CO and an adatom, a finer k-mesh than the energies' moved an energy of adsorption by up to 0.01 eV (0.8%), a wider cell (where the site was the same) by 0.008 eV (0.5%), and more held layers by 0.01 eV (0.7%), where the percentages are of those energies' mean size. By rev-vdW-DF2's static energies this ending would take up more Si even at the film's Si-poor limit, so a lone fragment here binds to a face that would probably be partly covered. The film is taken to be this form of the crystal, though it may grow in another, or be amorphous.", "method": "Plane-wave PAW DFT in our DFT code. rev-vdW-DF2 made the structures and vibrations, from starts that learned potentials proposed, and r²SCAN+rVV10, optB88-vdW and RPBE are single points on those structures. optB88-vdW is close kin to rev-vdW-DF2, so their agreement shows little. RPBE has no dispersion, so it binds large fragments too weakly, to the slab and to each other. A star marks what is adsorbed. Energies are electronic, with no zero-point energy unless they say so. PET-MAD ran with D3 dispersion. The slab is Ti24Si48, with its lowest 36 atoms held, in a cell of 1.11 nm² by 22.5 Å, with a dipole correction. Its k-mesh is 2×2 shifted for structures and 3×3 shifted for energies, which are extrapolated from a Gaussian smearing of 0.2 eV. Each energy had a search for lower electronic states. rev-vdW-DF2's also tested for a magnet, and the other methods have spin only where it found one. Each layer is the lowest that was found with every copy whole and touching the slab, and with no atom of the slab over about 1.8 Å from its site. It has to repeat with the cell, so an order that doesn't fit is missed. Copies may not come within bonding distance, of about 1.25 single bonds, except by metal, Si or B atoms, or as bare P. Nothing here tests a layer against breaking up, or against a compound of the film.", "known_errors": ["Against 9 binding energies of H, O and small molecules on Ru, Rh and Ir, derived from measurements, the mean absolute error was 0.33 eV (29% of the mean size) in rev-vdW-DF2, 0.49 (43%) in r²SCAN+rVV10, 0.33 (29%) in optB88-vdW and 0.29 (25%) in RPBE. In rev-vdW-DF2, all of them were too strong. RPBE's error is mostly that of NH₃ and two alkanes, which it binds too weakly or not at all. In rev-vdW-DF2, 7 differences between them of over 0.2 eV (0.61 on average) were 25% off, and 100% had the right sign. So rev-vdW-DF2 missed our pass mark (0.2 eV and 25%, with differences under 50% off and 85% right in sign). Trends between faces are barely tested. No measured case had a halogen, a precursor or a large ligand, or was on Mo or a compound.", "Against the 7 densest layers seen in vacuum on Ru and Rh, the mean absolute error was 0.10 of a layer (17% of the mean size) in rev-vdW-DF2, 0.14 (23%) in r²SCAN+rVV10, 0.10 (17%) in optB88-vdW and 0.08 (14%) in RPBE. Ours end where one more molecule binds by under 30 kT, partly at assumed temperatures, and Cl's and Br's were 56% and 31% too dense in rev-vdW-DF2, though slow sticking may limit the measured ones. Against 2 measured falls of binding with coverage on Ru, the mean absolute error was 0.18 eV (41% of the mean size) in rev-vdW-DF2, 0.15 (34%) in r²SCAN+rVV10, 0.18 (40%) in optB88-vdW and 0.07 (16%) in RPBE. So rev-vdW-DF2 met our pass mark (20% in the layers, and 0.2 eV and 50% in the falls). No measured case was of a large ligand, or on Mo or a compound.", "For 42 random fragments and faces, a search twice as long from another seed differed by 0.010 eV a copy on average over 216 counts (4% of their mean change with coverage), and 0.24 at worst, where no atom of the slab had moved by over 0.8 Å. Where one had, it was 0.037 eV a copy on average over 69 counts (11% of their mean change with coverage), and 0.23 at worst.", "In 54 random cases with no spin in the narrower cells, VASP's r²SCAN+rVV10 gave the changes in a copy's mean energy with coverage within 0.011 eV of this program's on average (2.4% of their mean size), and 0.05 eV at worst."], "search": "At each count the learned potential PET-MAD began 64 to 112 relaxations, of ordered and random arrangements and of changes to the lowest. Another learned potential also ranked the lowest, with short anneals. DFT relaxed up to 4 of each count, and a lower one may exist.", "reaction": "½ O2(g) → O*", "how_to_read": "A further copy's energy is the mean for those added since the row before. Structures have z from the clean slab's highest atom. Only the last listed copy vibrates, with everything else still, and it needn't be a typical one.", "clean_face_in_rev-vdW-DF2": {"sides_Å": [[11.3, 0.0], [-0.33, 9.78]], "repeats_of_its_smallest_cell": 3, "work_function_eV": 4.38, "highest_atoms_Å": "Si 7.23 2.15 -2.34; Si 3.25 8.67 -2.34; Si 10.89 5.41 -2.34; Ti 9.73 1.04 -2.31; Ti 5.75 7.56 -2.31; Ti 2.09 4.30 -2.31; Si 4.61 3.26 -2.24; Si 0.95 0.00 -2.24; Si 8.27 6.52 -2.24; Si 8.34 4.55 -0.61; Si 4.68 1.29 -0.61; Si 0.70 7.81 -0.61; Ti 10.79 3.55 -0.62; Ti 7.13 0.28 -0.62; Ti 3.15 6.81 -0.62; Si 1.98 2.47 -0.55; Si 9.29 8.99 -0.55; Si 5.63 5.73 -0.55; Si 11.26 1.05 -0.03; Si 7.28 7.57 -0.03; Si 3.62 4.31 -0.03; Ti 6.21 3.27 -0.07; Ti 2.55 0.00 -0.07; Ti 9.87 6.53 -0.07; Si 8.75 2.11 0.00; Si 4.76 8.63 0.00; Si 1.10 5.37 0.00"}, "layers": [{"copies": 1, "per_nm²": 0.9, "each_further_copy_eV": {"rev-vdW-DF2": -4.33, "r²SCAN+rVV10": -4.47, "optB88-vdW": -4.41, "RPBE": -3.85, "range": "0.62 eV, 15% of their mean size (0.14 eV without RPBE)", "signs": "agree"}, "in_rev-vdW-DF2": {"copies_by_their_bonds": {"O to 1 Si and 2 Ti": 1}, "bonds_to_the_slab_Å": {"O–Si": "1.70", "O–Ti": "2.04 to 2.07"}, "mean_bader_charge_e": -1.45, "work_function_eV": 4.42, "largest_move_of_a_slab_atom_Å": 0.2, "the_last_copy's_wavenumbers_cm-1": "311 383 567", "structure_Å": "O -0.11 5.05 0.84"}}, {"copies": 3, "per_nm²": 2.7, "each_further_copy_eV": {"rev-vdW-DF2": -4.25, "r²SCAN+rVV10": -4.38, "optB88-vdW": -4.33, "RPBE": -3.77, "range": "0.61 eV, 15% of their mean size (0.13 eV without RPBE)", "signs": "agree"}, "mean_of_all_copies_eV": {"rev-vdW-DF2": -4.28, "r²SCAN+rVV10": -4.41, "optB88-vdW": -4.35, "RPBE": -3.8}, "in_rev-vdW-DF2": {"copies_by_their_bonds": {"O to 1 Si and 2 Ti": 3}, "bonds_to_the_slab_Å": {"O–Si": "1.70", "O–Ti": "2.05 to 2.08"}, "to_the_nearest_other_copy_Å": "4.90", "mean_bader_charge_e": -1.45, "work_function_eV": 4.52, "largest_move_of_a_slab_atom_Å": 0.2, "the_last_copy's_wavenumbers_cm-1": "302 371 569", "structure_Å": "O 3.54 8.33 0.86; O 7.53 1.81 0.86; O 11.19 5.07 0.86"}}, {"copies": 6, "per_nm²": 5.4, "each_further_copy_eV": {"rev-vdW-DF2": -3.89, "r²SCAN+rVV10": -4.03, "optB88-vdW": -3.96, "RPBE": -3.43, "range": "0.60 eV, 16% of their mean size (0.14 eV without RPBE)", "signs": "agree"}, "mean_of_all_copies_eV": {"rev-vdW-DF2": -4.08, "r²SCAN+rVV10": -4.22, "optB88-vdW": -4.15, "RPBE": -3.61}, "in_rev-vdW-DF2": {"copies_by_their_bonds": {"O to 2 Si and 1 Ti": 3, "O to 1 Si and 2 Ti": 3}, "bonds_to_the_slab_Å": {"O–Si": "1.68 to 1.79", "O–Ti": "2.02 to 2.25"}, "to_the_nearest_other_copy_Å": "2.84", "mean_bader_charge_e": -1.51, "work_function_eV": 4.74, "largest_move_of_a_slab_atom_Å": 0.14, "the_last_copy_is_bonded": "O to 1 Si and 2 Ti", "the_last_copy's_wavenumbers_cm-1": "297 429 603", "structure_Å": "O 6.32 8.59 0.99; O 2.66 5.33 0.99; O 10.31 2.06 0.99; O -0.16 5.09 0.87; O 7.48 1.83 0.87; O 3.50 8.36 0.87"}}, {"copies": 9, "per_nm²": 8.1, "mean_of_all_copies_eV": {"rev-vdW-DF2": -4.0, "r²SCAN+rVV10": -4.14, "optB88-vdW": -4.09, "RPBE": -3.52}, "in_rev-vdW-DF2": {"copies_by_their_bonds": {"O to 1 Si and 2 Ti": 3, "O to 2 Si and 1 Ti": 3, "O to 1 Si and 1 Ti": 2, "O to 2 Si": 1}, "bonds_to_the_slab_Å": {"O–Si": "1.63 to 1.78", "O–Ti": "1.90 to 2.32"}, "to_the_nearest_other_copy_Å": "2.54 to 2.84", "copies_under_a_slab_atom": 1, "mean_bader_charge_e": -1.5, "work_function_eV": 5.28, "largest_move_of_a_slab_atom_Å": 0.94, "the_last_copy_is_bonded": "O to 2 Si and 1 Ti", "the_last_copy's_wavenumbers_cm-1": "291 488 662", "structure_Å": "O -0.01 4.92 0.87; O 2.77 5.27 0.95; O 3.49 8.31 0.83; O 1.08 0.32 1.23; O 10.18 2.10 1.06; O 8.69 6.58 1.50; O 6.01 7.82 1.64; O 7.40 1.79 0.84; O 8.00 8.72 0.30"}}, {"copies": 12, "per_nm²": 10.9, "mean_of_all_copies_eV": {"rev-vdW-DF2": -3.92, "r²SCAN+rVV10": -4.06, "optB88-vdW": -4.02, "RPBE": -3.41}, "in_rev-vdW-DF2": {"copies_by_their_bonds": {"O to 2 Si and 1 Ti": 4, "O to 2 Si": 3, "O to 1 Si and 2 Ti": 3, "O to 1 Si and 1 Ti": 2}, "bonds_to_the_slab_Å": {"O–Si": "1.62 to 1.88", "O–Ti": "1.90 to 2.14"}, "to_the_nearest_other_copy_Å": "2.43 to 2.75", "copies_under_a_slab_atom": 2, "mean_bader_charge_e": -1.52, "work_function_eV": 5.38, "largest_move_of_a_slab_atom_Å": 1.05, "the_last_copy_is_bonded": "O to 2 Si and 1 Ti", "the_last_copy's_wavenumbers_cm-1": "289 487 699", "structure_Å": "O 6.09 7.89 1.62; O 2.61 4.99 1.11; O 9.92 1.22 1.69; O 1.02 9.79 1.51; O 8.80 6.68 1.55; O 4.37 2.61 0.69; O 3.58 8.14 0.85; O -0.12 4.89 0.84; O 7.43 1.80 0.79; O 8.08 8.76 0.27; O 5.12 4.90 0.43; O 0.58 2.10 0.32"}}, {"copies": 15, "per_nm²": 13.6, "mean_of_all_copies_eV": {"rev-vdW-DF2": -3.87, "r²SCAN+rVV10": -4.02, "optB88-vdW": -3.98, "RPBE": -3.35}, "in_rev-vdW-DF2": {"copies_by_their_bonds": {"O to 2 Si and 1 Ti": 4, "O to 1 Si and 1 Ti": 3, "O to 1 Si and 2 Ti": 3, "O to 2 Si": 3, "O to 2 Si and 2 Ti": 1, "O to 3 Si": 1}, "bonds_to_the_slab_Å": {"O–Si": "1.61 to 1.94", "O–Ti": "1.84 to 2.45"}, "to_the_nearest_other_copy_Å": "2.37 to 2.68", "copies_under_a_slab_atom": 3, "mean_bader_charge_e": -1.52, "work_function_eV": 5.28, "largest_move_of_a_slab_atom_Å": 1.29, "the_last_copy_is_bonded": "O to 1 Si and 2 Ti", "the_last_copy's_wavenumbers_cm-1": "437 504 621", "structure_Å": "O 4.64 0.23 0.48; O 8.46 6.41 1.72; O 7.58 1.38 0.92; O 2.55 4.48 1.74; O 5.42 3.47 1.70; O 10.60 7.89 0.38; O 10.37 1.70 1.28; O 8.64 3.47 0.35; O 1.25 0.14 1.12; O 3.42 2.54 0.42; O -0.02 4.74 1.01; O 8.03 8.48 0.23; O 5.96 7.92 1.61; O 4.44 5.29 0.23; O 3.39 7.86 0.85"}}, {"copies": 18, "per_nm²": 16.3, "mean_of_all_copies_eV": {"rev-vdW-DF2": -3.86, "r²SCAN+rVV10": -4.02, "optB88-vdW": -3.99, "RPBE": -3.33}, "in_rev-vdW-DF2": {"copies_by_their_bonds": {"O to 2 Si and 1 Ti": 6, "O to 1 Si and 2 Ti": 5, "O to 1 Si and 1 Ti": 3, "O to 2 Si": 3, "O to 3 Si": 1}, "bonds_to_the_slab_Å": {"O–Si": "1.62 to 1.85", "O–Ti": "1.83 to 2.30"}, "to_the_nearest_other_copy_Å": "2.32 to 2.66", "copies_under_a_slab_atom": 5, "mean_bader_charge_e": -1.51, "work_function_eV": 4.98, "largest_move_of_a_slab_atom_Å": 1.66, "the_last_copy_is_bonded": "O to 1 Si and 1 Ti", "the_last_copy's_wavenumbers_cm-1": "253 524 704", "structure_Å": "O 4.39 5.26 0.31; O 8.23 8.67 0.38; O 4.56 3.33 2.12; O 3.99 8.01 1.12; O 7.70 1.49 1.03; O 11.01 4.54 0.86; O 5.00 0.44 1.94; O 2.23 4.97 1.66; O 10.90 9.21 0.47; O 0.37 6.75 0.52; O 2.02 8.48 -0.02; O 10.20 1.28 1.83; O 3.35 1.14 -0.13; O 0.89 2.01 0.35; O 1.64 0.35 2.23; O 6.42 7.86 1.98; O 6.76 4.07 0.41; O 8.41 6.23 1.20"}}], "denser_layers": "With 19 copies DFT's relaxations left no such layer: one of the slab's atoms left its site (6 starts). So the last row is where the search ended, and a real layer may saturate before or after it.", "unevenness": "In rev-vdW-DF2 these counts lie above patches of a thinner and a denser layer: 15 (0.29 eV a cell). Either the copies gather into islands, or the denser layer rebuilds the face, or the cell or the search missed a lower arrangement.", "lower_structures": ["In rev-vdW-DF2, with 18 in the cell, a start in which one of the slab's atoms left its site ended 1.31 eV a cell lower, so that layer is at best metastable."], "whether_the_methods_agree_on_further_copies": {"margin_eV": 0.05, "on_each_member's_sign": {"agree": 3, "disagree": 0}, "on_each_pair's_order": {"agree": 3, "disagree": 0}}, "doubts": ["Some of these results are doubtful; see the notes after them."], "notes_on_the_results": {"doubts": ["With 9, 12, 15, 18 in the cell, atoms of the slab move by up to 1.7 Å, which the listed structures don't show. So those energies include a lifting of atoms or a rebuilding of the face, which wasn't searched for itself. They can lie several eV a cell above the lowest, so no further copy's energy is listed between such a row and the next."]}, "run_times": ["a search for a fragment's layers with the learned potential PET-MAD (96 atoms): 3,012 s on 16 vCPUs (Intel Xeon).", "anneals by molecular dynamics, and relaxations with a learned potential, and not DFT, 9 runs (73 to 92 atoms): 71 to 138 s each on one shared H100.", "relaxations with a learned potential, and not DFT, 9 runs (73 to 92 atoms): 1 to 3 s each on one shared H100.", "rev-vdW-DF2 relaxation of a slab in our DFT code, 35 runs (72 to 92 atoms): 31 to 705 s each on 16 vCPUs (AMD EPYC, Intel Xeon).", "rev-vdW-DF2 single point on a slab in our DFT code, with a search for lower electronic states, 9 runs (72 to 90 atoms): 17 to 304 s each on 16 vCPUs (AMD EPYC, Intel Xeon).", "r²SCAN+rVV10 single point on a slab in our DFT code, with a search for lower electronic states, 8 runs (72 to 90 atoms): 88 to 424 s each on 16 vCPUs (AMD EPYC, Intel Xeon).", "optB88-vdW single point on a slab in our DFT code, with a search for lower electronic states, 8 runs (72 to 90 atoms): 31 to 112 s each on 16 vCPUs (AMD EPYC, Intel Xeon).", "RPBE single point on a slab in our DFT code, with a search for lower electronic states, 8 runs (72 to 90 atoms): 21 to 88 s each on 16 vCPUs (AMD EPYC, Intel Xeon).", "rev-vdW-DF2 force constants of an adsorbate by finite differences in our DFT code, 7 runs (73 to 90 atoms): 61 to 121 s each on 16 vCPUs (AMD EPYC, Intel Xeon)."]}